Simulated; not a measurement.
{"formula": "Zn3Ga4Al2", "space_group": "P3m1", "property": "Bader charges", "method": {"name": "r²SCAN, with Bader's analysis of the density", "program": "our DFT code", "known_error": "In our tests on over 100 crystals, our DFT code's and VASP's mean charges of an element differed by 0.01 e in the median, and by about 0.3 e at most, in perchlorates, where our DFT code's match a calculation with all the electrons."}, "notes": ["Sites are numbered by element in the order of the structure's list, and are given only where an element's atoms differ by 0.05 e or more.", "A Bader charge is not an oxidation state: in a salt it's usually smaller, and in an alloy it also counts how the atoms share the space.", "Our own script averages the atoms' charges, and gives any maximum of the density on a bond between two like atoms of a non-metal or metalloid to those atoms.", "Electrons between the atoms, as in an electride, count as an atom's unless the density has a maximum there."], "structure": {"cell": {"a": 2.791, "c": 22.065}, "sites": [["Zn", "1a", 0, 0, 0], ["Zn", "1a", 0, 0, 0.3315], ["Zn", "1b", "1/3", "2/3", 0.6566], ["Ga", "1a", 0, 0, 0.5479], ["Ga", "1a", 0, 0, 0.767], ["Ga", "1b", "1/3", "2/3", 0.1052], ["Ga", "1b", "1/3", "2/3", 0.89], ["Al", "1b", "1/3", "2/3", 0.2282], ["Al", "1b", "1/3", "2/3", 0.4357]], "relaxed_in": "r²SCAN", "starting_structure": "a calculated one from the Alexandria database"}, "values": {"mean_charges_e": {"Zn": -0.08, "Ga": -0.08, "Al": 0.27}, "charges_of_unlike_sites_e": {"Zn1": 0.02, "Zn2": -0.29, "Zn3": 0.03, "Ga1": -0.14, "Ga2": -0.01, "Ga3": -0.15, "Ga4": -0.01}, "mean_basin_volumes_Å3": {"Zn": 15.8, "Ga": 17.7, "Al": 15.5}}, "ground_state": {"method": "r²SCAN", "program": "our DFT code", "energy_above_hull_meV_per_atom": 126, "magnetic_order": "none"}, "run_times": {"this_property": ["Our DFT code, r²SCAN single point with Bader charges (9 atoms, 900 k-points): 22 s on 4 vCPUs (AMD EPYC)."]}}